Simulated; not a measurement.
{"formula": "Pb3Ga3SbSi2O14", "space_group": "P321", "property": "spin–orbit splittings at the band edges", "method": {"name": "r²SCAN with spin–orbit coupling", "program": "dft", "known_error": "In our tests on 11 semiconductors with no atom heavier than tellurium, r²SCAN's split-off energies were typically 5% under the measured ones (in Carrier and Wei, arXiv:cond-mat/0403409), while its gaps are usually too narrow, and its spin splittings have had only one test against measurement (Sakano et al., arXiv:1205.3005)."}, "notes": ["The bands, and so the gap, were made self-consistent with spin–orbit coupling, with no atom moved.", "Coordinates of k are in the reciprocal axes of the conventional cell.", "The remaining notes are on the crystal's structure and ground state.", "The gap in r²SCAN is typically 20 to 30% too narrow, by our tests.", "With spin–orbit coupling a gap in r²SCAN is usually too narrow, so it needn't be nearer the real one than the gap without."], "values": {"r²SCAN_gap_without_the_coupling_eV": 3.42, "r²SCAN_gap_with_the_coupling_eV": 3.15, "valence_top_at": "near k = (0, 0, 0.19)", "conduction_bottom_at": "A", "valence_spin_splitting_meV": 12, "conduction_spin_splitting_meV": 0, "conduction_spin_splitting_coefficient_α_eV_Å": "under 0.05"}, "structure": {"cell": {"a": 8.362, "c": 5.095}, "sites": [["Pb", "3e", 0.4248, 0, 0], ["Ga", "3f", 0.7469, 0, 0.5], ["Sb", "1a", 0, 0, 0], ["Si", "2d", "1/3", "2/3", 0.4724], ["O", "2d", "1/3", "2/3", 0.7867], ["O", "6g", 0.0938, 0.2198, 0.7706], ["O", "6g", 0.173, 0.7013, 0.3426]], "relaxed_in": "r²SCAN", "starting_structure": "a calculated one from the Materials Cloud three-dimensional crystals database, as copied in the data set Massive Atomic Diversity"}, "ground_state": {"method": "r²SCAN", "program": "dft", "energy_above_hull_meV_per_atom": 0, "magnetic_order": "none"}, "notes_on_the_results": {"notes": ["Without the coupling, neither edge is a threefold level that lies clear of the other bands, so no split-off energy is given.", "Spins at the valence edge: the band's two branches lie 12 meV apart, with their spins along [0 0 1]. The edge is a valley away from the k-points at which time reversal makes them meet, so it has no linear coefficient.", "Spins at the conduction edge: the band's two branches lie within 1 meV of each other. Near A they have no splitting that is linear in k, or one with a coefficient under 0.05 eV Å. The fit gives about 0.044, which is too small to be resolved here."]}, "run_times": {"this_property": ["r²SCAN+SOC single point with band energies (23 atoms, 36 k-points, with a search for the band edges over many further k-points): 72 s on 16 vCPUs (AMD EPYC)."]}}